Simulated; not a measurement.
{"formula": "Y2Pt4CuAl3", "space_group": "P-4m2", "property": "relaxed structure and formation energy", "method": {"name": "r²SCAN", "program": "our DFT code", "known_error": "On alloys and other crystals with few anions or none in our tests, it missed measured formation enthalpies by 0.05 eV per atom and volumes by 1.5% on average. Its competing phases and elements may have used any of our builds. Put on one zero, their energies agreed within 0.13 meV per atom in nine of ten, but about one magnetic run in fifty ended in another state."}, "notes": ["A learned potential took the relaxation's first steps, and DFT finished it. No distortion of lower symmetry was looked for, except any that an order of spins or orbitals brings, so the crystal may be unstable against one.", "The values with spin–orbit coupling rest on a further run, with no atom moved. All the others leave it out. In our tests on six compounds, our DFT code and VASP differed by 0.01 eV per atom on average in the coupling's effect on the formation energy.", "The hull is built from a list of measured and predicted phases of these elements, in the same method. Most of those were relaxed by a learned potential and then loosely by DFT, which in a few left the potential's cell as it was.", "In our tests the cohesive energies of 22 transition metals missed by 0.4 eV per atom on average, and a compound carries its elements' errors in proportion.", "The states at the Fermi level are averaged over about 0.1 eV.", "A label such as Pt1 counts that element's sites, in the structure's order.", "The formation energy is relative to hcp Y (ferromagnetic in r²SCAN, unlike the real metal; the moments lower that metal by about 40 meV per Y atom), fcc Pt, fcc Cu and fcc Al.", "Our list of phases has no other structure of this formula, so none was compared."], "structure": {"cell": {"a": 4.072, "c": 10.805}, "sites": [["Y", "2g", 0, 0.5, 0.2571], ["Pt", "1a", 0, 0, 0], ["Pt", "1b", 0.5, 0.5, 0], ["Pt", "2g", 0, 0.5, 0.6426], ["Cu", "1c", 0.5, 0.5, 0.5], ["Al", "1d", 0, 0, 0.5], ["Al", "2g", 0, 0.5, 0.8687]], "relaxed_in": "r²SCAN", "before_relaxation": {"source": "a calculated one from the Alexandria database", "space_group": "P-4m2", "cell": {"a": 4.069, "c": 11.045}, "sites": [["Y", "2g", 0, 0.5, 0.2574], ["Pt", "1a", 0, 0, 0], ["Pt", "1b", 0.5, 0.5, 0], ["Pt", "2g", 0, 0.5, 0.6447], ["Cu", "1c", 0.5, 0.5, 0.5], ["Al", "1d", 0, 0, 0.5], ["Al", "2g", 0, 0.5, 0.8682]]}}, "values": {"formation_energy_eV_per_atom": -1.078, "energy_above_hull_meV_per_atom": 53, "cohesive_energy_eV_per_atom": 5.64, "band_gap_eV": 0.0, "states_at_fermi_level_per_eV_per_atom": 0.42, "unenhanced_sommerfeld_coefficient_mJ_per_K2_per_mol_of_atoms": 0.99, "density_g_per_cm3": 10.22, "volume_Å3_per_atom": 17.91, "magnetic_order": "none", "formation_energy_with_spin_orbit_eV_per_atom": -1.064, "band_gap_with_spin_orbit_eV": 0.0, "states_at_fermi_level_with_spin_orbit_per_eV_per_atom": 0.41, "dimensions_of_bonding": 3, "is_polar": false, "nearest_neighbours_Å": {"Pt–Al": 2.44, "Pt–Cu": 2.55, "Y–Pt": 3.08}, "neighbours": {"Y": "8 Pt (4 at 3.08 and 4 at 3.44 Å), 6 Al (4 at 3.18 and 2 at 3.32 Å) and 2 Cu at 3.32 Å", "Pt1 and Pt2": "4 Al at 2.48 Å, 4 Pt at 2.88 Å and 4 Y at 3.44 Å [distorted cuboctahedron]", "Pt3": "3 Al (1 at 2.44 and 2 at 2.55 Å), 2 Cu at 2.55 Å and 4 Y at 3.08 Å", "Cu": "4 Pt at 2.55 Å, 4 Al at 2.88 Å and 4 Y at 3.32 Å [distorted cuboctahedron]", "Al1": "4 Pt at 2.55 Å, 4 Cu at 2.88 Å and 4 Y at 3.32 Å [distorted cuboctahedron]", "Al2": "5 Pt (1 at 2.44 and 4 at 2.48 Å) and 4 Y at 3.18 Å"}, "lowest_mixture_of_other_formulas": [{"formula": "Y2Pt4Al3", "space_group": "Cmce", "share_of_atoms": 0.9, "formation_energy_eV_per_atom": -1.257, "structure_is_from": "Alexandria"}, {"formula": "Cu", "share_of_atoms": 0.1}], "energy_above_that_mixture_meV_per_atom": 53}, "notes_on_the_results": {"notes": ["No lower state came from starting with parallel or opposed spins."]}, "run_times": {"relaxation_and_ground_state": ["The learned potential PET-MAD, first guess at the structure, which DFT may not use (10 atoms): 16 s on 4 vCPUs (AMD EPYC).", "Our DFT code, r²SCAN single point, 8 runs (10 atoms): from 11 s to 31 s (both of those: 196 k-points, spin-polarised, light settings) on 4 vCPUs (AMD EPYC), summing to 2.5 min.", "Our DFT code, r²SCAN single point, 4 runs (20 atoms, spin-polarised, light settings): from 16 s (98 k-points) to 25 s (108 k-points) on 16 vCPUs (AMD EPYC), summing to 82 s.", "Our DFT code, r²SCAN relaxation (10 atoms, 200 k-points, 5 steps): 28 s on 4 vCPUs (AMD EPYC).", "Our DFT code, r²SCAN relaxation (10 atoms, 486 k-points, 4 steps): 14 s on 16 vCPUs (AMD EPYC).", "Our DFT code, r²SCAN single point with band energies (10 atoms, 256 k-points, bands at 126 k-points): 13 s on 16 vCPUs (AMD EPYC).", "Our DFT code, r²SCAN single point with density of states (10 atoms, 147 k-points, 1,176-point k-mesh for the density of states): 21 s on 4 vCPUs (AMD EPYC).", "Our DFT code, r²SCAN+SOC single point with density of states (10 atoms, 147 k-points, 1,176-point k-mesh for the density of states): 31 s on 16 vCPUs (AMD EPYC).", "Together these used 52 vCPU-minutes."]}}